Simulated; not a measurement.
{"material": "GeSe on InSe", "family": "stacked monolayers of unlike semiconductors", "design": {"first": "InSe", "second": "GeSe"}, "what": "The band offsets of one monolayer on another. The barrier for an electron is the second sheet's conduction edge less the first's, and for a hole the first's valence edge less the second's. Where a sheet's two faces are of different elements, the one named last faces the other sheet. A polar sheet's free structure may be given either way up. No sheet's stability was tested. Structures are Cartesian, in Å.", "method": "Each free sheet is relaxed in r²SCAN+rVV10 within its structure type, after a rough relaxation in PBEsol. Its band edges against the vacuum are HSE06's, with r²SCAN's shift by spin–orbit coupling. A slightly strained common cell, relaxed in r²SCAN+rVV10, adds the dipole that joining makes. It stands for a twisted or incommensurate stack, on which the spacing and binding depend. The sheets' mixing of states and screening of each other are left out, as are excitons, and an alloy is one ordered cell. All is in VASP, without spin polarisation.", "check_against_measurements": {"summary": "No barrier for electrons was scored against a measurement in this family. Five between dichalcogenides of Mo, W or Pt were missed by 0.07 eV on average (Baranowski 2017, Li 2021, Catanzaro 2023, Zhao 2024, Zhang 2025). The one that was found for another sheet, from MoS₂ into BN, is converted from two measurements for holes that disagree (Xing 2020, Huberich 2026), and the calculation is 1.3 eV under their mean. The barrier for holes failed its check, mostly through doubtful measurements that it missed by up to 2.8 eV, as from WSe₂ into SnS₂ (Zribi 2019). It was 0.4 to 0.5 eV too small into BN from three dichalcogenides (Ulstrup 2019, Sushko 2020, Magorrian 2022), and 0.4 too large from MoSe₂ into PbI₂ (Xiao 2020). From WS₂ into GaS it is 0.97 eV, against 0.58 for stoichiometric GaS and 0.92 for a sulphur-poor film (Lu 2021). The least change below is a guess from those misses. No binding energy was checked.", "properties": {"barrier for electrons": {"bar": "unchecked", "least_change_taken_as_resolved": "0.6 eV"}}, "failed": {"barrier for holes": "an error in a change of 1.12 eV, against a bar of 0.35 and 1.07 for predicting no change, mostly through three doubtful measurements among nine"}}, "first": {"name": "InSe", "formula": "InSe", "structure_type": "like GaSe, with pairs of bonded cations", "edges_against_the_facing_vacuum_eV": {"r2SCAN": {"valence": -6.247, "conduction": -4.191}, "HSE06": {"valence": -6.51, "conduction": -4.098}, "HSE06_with_spin_orbit_shift": {"valence": -6.481, "conduction": -4.092}}, "edges_in_this_cell's_zone": ["0.26 Å⁻¹ from Γ", "Γ"], "gap_eV": 2.388, "least_direct_gap_eV": 2.426, "vacuum_rise_from_far_to_facing_side_eV": 0.0, "before_relaxing": {"symbols": ["Se", "In", "In", "Se"], "cell": [[4.0348, 0.0, 0.0], [-2.0174, 3.494239, 0.0], [0.0, 0.0, 19.238218]], "positions": [[0.0, 2.329493, 7.0], [0.0, 0.0, 8.199109], [0.0, 0.0, 11.039109], [0.0, 2.329493, 12.238218]]}, "relaxed": {"symbols": ["Se", "In", "In", "Se"], "cell": [[4.011502, 0.0, 0.0], [-2.005751, 3.474063, 0.0], [0.0, 0.0, 19.338105]], "positions": [[-0.0, 2.316042, 7.0], [-0.0, 0.0, 8.276036], [-0.0, 0.0, 11.062069], [-0.0, 2.316042, 12.338105]]}}, "second": {"name": "GeSe", "formula": "GeSe", "structure_type": "puckered, like black phosphorus", "edges_against_the_facing_vacuum_eV": {"r2SCAN": {"valence": -4.908, "conduction": -3.314}, "HSE06": {"valence": -5.065, "conduction": -3.193}, "HSE06_with_spin_orbit_shift": {"valence": -5.048, "conduction": -3.229}}, "edges_in_this_cell's_zone": ["0.55 Å⁻¹ from Γ", "0.65 Å⁻¹ from Γ"], "gap_eV": 1.819, "least_direct_gap_eV": 2.076, "vacuum_rise_from_far_to_facing_side_eV": -0.0, "before_relaxing": {"symbols": ["Ge", "Se", "Ge", "Se"], "cell": [[3.96, 0.0, 0.0], [0.0, 4.368, 0.0], [0.0, 0.0, 16.544]], "positions": [[0.0, 0.17472, 9.544], [1.98, 2.00928, 9.544], [1.98, 2.35872, 7.0], [0.0, -0.17472, 7.0]]}, "relaxed": {"symbols": ["Ge", "Se", "Ge", "Se"], "cell": [[3.786147, 0.0, 0.0], [0.0, 4.580577, 0.0], [0.0, 0.0, 16.58345]], "positions": [[0.0, 0.279277, 9.58345], [1.893074, 2.011011, 9.462981], [1.893074, 2.569566, 7.0], [0.0, 4.3013, 7.120468]]}}, "alignment": "type II, with electrons in InSe and holes in GeSe, 0.94 eV apart", "barriers_from_first_into_second_eV": {"electron": 0.881, "hole": -1.45}, "stack": {"principal_strains": [[0.0091, -0.0111], [0.0114, -0.0089]], "spacing_A": 3.336, "rigid_binding_meV_per_A2": 16.0, "rise_of_second_sheet_by_the_dipole_eV": 0.017, "before_relaxing": {"symbols": ["Se", "In", "In", "Se", "Se", "In", "In", "Se", "Se", "In", "In", "Se", "Se", "In", "In", "Se", "Se", "In", "In", "Se", "Se", "In", "In", "Se", "Se", "In", "In", "Se", "Se", "In", "In", "Se", "Se", "In", "In", "Se", "Se", "In", "In", "Se", "Se", "In", "In", "Se", "Se", "In", "In", "Se", "Se", "In", "In", "Se", "Se", "In", "In", "Se", "Se", "In", "In", "Se", "Ge", "Se", "Ge", "Se", "Ge", "Se", "Ge", "Se", "Ge", "Se", "Ge", "Se", "Ge", "Se", "Ge", "Se", "Ge", "Se", "Ge", "Se", "Ge", "Se", "Ge", "Se", "Ge", "Se", "Ge", "Se", "Ge", "Se", "Ge", "Se", "Ge", "Se", "Ge", "Se", "Ge", "Se", "Ge", "Se", "Ge", "Se", "Ge", "Se", "Ge", "Se", "Ge", "Se"], "cell": [[11.960262, 0.0, 0.0], [2.294715, 17.442831, 0.0], [0.0, 0.0, 25.620555]], "positions": [[10.067331, 5.814277, 7.0], [12.080797, 6.977132, 8.276036], [12.080797, 6.977132, 11.062069], [10.067331, 5.814277, 12.338105], [8.013686, 2.325711, 7.0], [10.027153, 3.488566, 8.276036], [10.027153, 3.488566, 11.062069], [8.013686, 2.325711, 12.338105], [8.254756, 16.279975, 7.0], [7.973508, -0.0, 8.276036], [7.973508, -0.0, 11.062069], [8.254756, 16.279975, 12.338105], [10.187866, 12.791409, 7.0], [12.201332, 13.954265, 8.276036], [12.201332, 13.954265, 11.062069], [10.187866, 12.791409, 12.338105], [8.134221, 9.302843, 7.0], [10.147688, 10.465699, 8.276036], [10.147688, 10.465699, 11.062069], [8.134221, 9.302843, 12.338105], [6.080577, 5.814277, 7.0], [8.094043, 6.977132, 8.276036], [8.094043, 6.977132, 11.062069], [6.080577, 5.814277, 12.338105], [4.026932, 2.325711, 7.0], [6.040399, 3.488566, 8.276036], [6.040399, 3.488566, 11.062069], [4.026932, 2.325711, 12.338105], [4.268002, 16.279975, 7.0], [3.986754, -0.0, 8.276036], [3.986754, -0.0, 11.062069], [4.268002, 16.279975, 12.338105], [6.201112, 12.791409, 7.0], [8.214578, 13.954265, 8.276036], [8.214578, 13.954265, 11.062069], [6.201112, 12.791409, 12.338105], [4.147467, 9.302843, 7.0], [6.160934, 10.465699, 8.276036], [6.160934, 10.465699, 11.062069], [4.147467, 9.302843, 12.338105], [2.093823, 5.814277, 7.0], [4.107289, 6.977132, 8.276036], [4.107289, 6.977132, 11.062069], [2.093823, 5.814277, 12.338105], [12.00044, 2.325711, 7.0], [2.053645, 3.488566, 8.276036], [2.053645, 3.488566, 11.062069], [12.00044, 2.325711, 12.338105], [12.24151, 16.279975, 7.0], [0.0, 0.0, 8.276036], [0.0, 0.0, 11.062069], [12.24151, 16.279975, 12.338105], [2.214358, 12.791409, 7.0], [4.227824, 13.954265, 8.276036], [4.227824, 13.954265, 11.062069], [2.214358, 12.791409, 12.338105], [12.120975, 9.302843, 7.0], [2.17418, 10.465699, 8.276036], [2.17418, 10.465699, 11.062069], [12.120975, 9.302843, 12.338105], [12.408901, 14.528445, 16.037105], [12.583629, 11.975802, 16.157574], [13.023137, 11.621305, 18.620555], [3.613433, 11.975802, 18.500087], [6.42877, 14.528445, 16.037105], [6.603498, 11.975802, 16.157574], [7.043006, 11.621305, 18.620555], [9.593564, 11.975802, 18.500087], [10.033071, 11.621306, 16.037105], [10.207799, 9.068663, 16.157574], [10.647308, 8.714167, 18.620555], [13.197866, 9.068663, 18.500087], [4.05294, 11.621306, 16.037105], [4.227668, 9.068663, 16.157574], [4.667177, 8.714167, 18.620555], [7.217735, 9.068663, 18.500087], [7.657242, 8.714168, 16.037105], [7.83197, 6.161525, 16.157574], [8.271478, 5.807029, 18.620555], [10.822036, 6.161525, 18.500087], [11.261544, 5.807029, 16.037105], [11.436272, 3.254386, 16.157574], [11.87578, 2.89989, 18.620555], [2.466076, 3.254386, 18.500087], [1.677111, 8.714168, 16.037105], [1.851839, 6.161525, 16.157574], [2.291347, 5.807029, 18.620555], [4.841905, 6.161525, 18.500087], [5.281413, 5.807029, 16.037105], [5.456141, 3.254386, 16.157574], [5.895649, 2.89989, 18.620555], [8.446207, 3.254386, 18.500087], [8.885714, 2.899891, 16.037105], [9.060442, 0.347248, 16.157574], [11.794665, 17.435582, 18.620555], [12.050508, 0.347248, 18.500087], [2.905583, 2.899891, 16.037105], [3.080311, 0.347248, 16.157574], [5.814534, 17.435582, 18.620555], [6.070377, 0.347248, 18.500087], [8.804599, 17.435583, 16.037105], [8.979327, 14.88294, 16.157574], [9.418835, 14.528444, 18.620555], [11.969394, 14.88294, 18.500087], [2.824468, 17.435583, 16.037105], [2.999196, 14.88294, 16.157574], [3.438704, 14.528444, 18.620555], [5.989263, 14.88294, 18.500087]]}, "relaxed": {"symbols": ["Se", "In", "In", "Se", "Se", "In", "In", "Se", "Se", "In", "In", "Se", "Se", "In", "In", "Se", "Se", "In", "In", "Se", "Se", "In", "In", "Se", "Se", "In", "In", "Se", "Se", "In", "In", "Se", "Se", "In", "In", "Se", "Se", "In", "In", "Se", "Se", "In", "In", "Se", "Se", "In", "In", "Se", "Se", "In", "In", "Se", "Se", "In", "In", "Se", "Se", "In", "In", "Se", "Ge", "Se", "Ge", "Se", "Ge", "Se", "Ge", "Se", "Ge", "Se", "Ge", "Se", "Ge", "Se", "Ge", "Se", "Ge", "Se", "Ge", "Se", "Ge", "Se", "Ge", "Se", "Ge", "Se", "Ge", "Se", "Ge", "Se", "Ge", "Se", "Ge", "Se", "Ge", "Se", "Ge", "Se", "Ge", "Se", "Ge", "Se", "Ge", "Se", "Ge", "Se", "Ge", "Se"], "cell": [[11.960262, 0.0, 0.0], [2.294715, 17.442831, 0.0], [0.0, 0.0, 25.327308]], "positions": [[10.074244, 5.80471, 7.005695], [12.071722, 6.981793, 8.284566], [12.069934, 6.982659, 11.0768], [10.071003, 5.802369, 12.361573], [8.020451, 2.319646, 7.008702], [10.019738, 3.489388, 8.289393], [10.023136, 3.484442, 11.079508], [8.019643, 2.310778, 12.364125], [8.261, 16.273422, 7.00833], [7.966443, 0.000953, 8.28433], [10.264748, 17.442172, 11.074582], [8.258797, 16.274914, 12.358604], [10.196095, 12.787865, 7.006304], [12.196619, 13.961126, 8.284119], [12.201461, 13.964126, 11.072972], [10.204978, 12.789426, 12.36049], [8.142847, 9.299453, 7.003358], [10.144633, 10.470204, 8.28248], [10.152462, 10.472442, 11.071512], [8.147641, 9.304859, 12.352896], [6.089904, 5.805531, 7.007471], [8.089042, 6.98415, 8.281349], [8.093239, 6.98461, 11.070725], [6.091871, 5.81127, 12.350894], [4.037832, 2.317552, 7.003998], [6.031832, 3.488868, 8.289682], [6.033919, 3.486964, 11.080951], [4.033962, 2.317068, 12.363717], [4.276413, 16.275371, 7.005159], [3.977764, 0.003257, 8.288009], [3.971141, 0.0018, 11.07859], [4.272382, 16.277744, 12.36972], [6.208076, 12.787083, 7.01102], [8.208375, 13.957102, 8.289226], [8.213213, 13.95796, 11.078729], [6.202966, 12.793867, 12.351013], [4.156204, 9.298002, 7.008289], [6.155871, 10.468919, 8.285192], [6.151945, 10.474356, 11.072302], [4.149662, 9.301862, 12.34266], [2.101357, 5.806925, 7.009488], [4.101097, 6.980696, 8.282955], [4.097485, 6.981525, 11.068366], [2.103367, 5.802044, 12.343529], [12.006047, 2.31971, 7.004083], [2.047329, 3.485761, 8.283057], [2.047113, 3.482048, 11.070199], [12.014074, 2.312574, 12.360076], [12.24867, 16.275539, 7.001863], [11.951697, 0.003207, 8.286285], [11.951723, 0.00182, 11.074352], [12.253399, 16.273693, 12.365406], [2.224332, 12.788064, 7.002185], [4.218176, 13.962997, 8.289699], [4.209235, 13.965263, 11.079891], [2.220394, 12.789383, 12.372032], [12.129251, 9.295183, 7.0], [2.163669, 10.47277, 8.283125], [2.156653, 10.478011, 11.074523], [12.128188, 9.298085, 12.368361], [12.41853, 14.516969, 15.683353], [12.569582, 11.960586, 15.809534], [13.019744, 11.622822, 18.275964], [3.598271, 11.977269, 18.139311], [6.445185, 14.517379, 15.676835], [6.609918, 11.960983, 15.841997], [7.044109, 11.619435, 18.307472], [9.582281, 11.975951, 18.17382], [10.025498, 11.613274, 15.704811], [10.19424, 9.054785, 15.809785], [10.643514, 8.717982, 18.278876], [1.2186, 9.073717, 18.157757], [4.073794, 11.603888, 15.684437], [4.233684, 9.057387, 15.870737], [4.673753, 8.713566, 18.327308], [7.208394, 9.069528, 18.18872], [7.647908, 8.715904, 15.713256], [7.829657, 6.155717, 15.806695], [8.278204, 5.81063, 18.279398], [10.809797, 6.165712, 18.176104], [11.281227, 5.820945, 15.71631], [11.430494, 3.265481, 15.838577], [11.882976, 2.908012, 18.296729], [2.456643, 3.256567, 18.154144], [1.694923, 8.713722, 15.703106], [1.858583, 6.164723, 15.870116], [2.310816, 5.809037, 18.323816], [4.841018, 6.162467, 18.179771], [5.285922, 5.812532, 15.701628], [5.454143, 3.254695, 15.806531], [5.893562, 2.909015, 18.27916], [8.430608, 3.255607, 18.179005], [8.887314, 2.919607, 15.711477], [9.051175, 0.358217, 15.809776], [9.503432, 0.000332, 18.275104], [0.07623, 0.354721, 18.138789], [2.908156, 2.90858, 15.679807], [3.075209, 0.351635, 15.808277], [3.523396, 0.00055, 18.277168], [6.057695, 0.351794, 18.158783], [6.510608, 0.004822, 15.689176], [8.980191, 14.88149, 15.810389], [9.430429, 14.527025, 18.279028], [11.962572, 14.888791, 18.147514], [2.829927, 17.437368, 15.671516], [2.993902, 14.879655, 15.808482], [3.451121, 14.527585, 18.274423], [5.982961, 14.887697, 18.139111]]}}, "run_times": ["r²SCAN+rVV10 relaxation of a free sheet in VASP, on 8×8 k-points, 2 runs (4 atoms): 367 to 1,366 s each on 16 vCPUs (AMD EPYC).", "r²SCAN and HSE06 bands of a free sheet in VASP, on 12×12 k-points (4 atoms): 353 s on 16 vCPUs (AMD EPYC).", "r²SCAN bands of a free sheet with spin–orbit coupling in VASP, on 24×24 k-points (4 atoms): 667 s on 16 vCPUs (AMD EPYC).", "r²SCAN and HSE06 bands of a free sheet in VASP, on 12×10 k-points (4 atoms): 320 s on 16 vCPUs (AMD EPYC).", "r²SCAN bands of a free sheet with spin–orbit coupling in VASP, on 36×30 k-points (4 atoms): 1,749 s on 16 vCPUs (AMD EPYC).", "r²SCAN+rVV10 search for the stack's spacing in VASP, on 2×2 k-points (108 atoms): 10,003 s on 60 vCPUs (AMD EPYC).", "r²SCAN+rVV10 relaxation of the stack in VASP, on 2×2 k-points, 2 runs (108 atoms): 3,479 to 6,165 s each on 60 vCPUs (AMD EPYC).", "r²SCAN+rVV10 energy and dipole of the stack in VASP, on 2×2 k-points (108 atoms): 2,724 s on 60 vCPUs (AMD EPYC).", "r²SCAN+rVV10 energy and dipole of the stack's lower sheet in VASP, on 2×2 k-points (60 atoms): 1,236 s on 60 vCPUs (AMD EPYC).", "r²SCAN+rVV10 energy and dipole of the stack's upper sheet in VASP, on 2×2 k-points (48 atoms): 1,083 s on 60 vCPUs (AMD EPYC)."]}